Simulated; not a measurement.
{"formula": "Cu6Hg3As4S12", "space_group": "R3", "property": "point defect", "of": {"defect": "Ge on As's site", "site": ["As", "3a", 0, 0, 0.3093]}, "method": {"name": "HSE06 supercell at one k-point, with the atoms held where r²SCAN left them after a search in PBEsol, and corrected for its size", "program": "VASP 6.6.1, with our DFT code for the band gap and the permittivities, and pydefect 0.10.1 for the correction"}, "notes": ["Only the nearest neighbours are listed, so longer bonds may be left out.", "A shallow level's depth isn't the hybrid's own, since the model takes its mass and permittivity from the study in r²SCAN.", "The remaining notes are on the crystal's structure and ground state.", "r²SCAN puts Cu's and Ag's filled d levels too high, so such a compound's gap is typically 0.6 to 1.1 eV too narrow, and can close."], "caution": "Some of these results are doubtful; see the notes after them.", "values": {"host_band_gap_eV": 1.25, "stable_charges": [0, -1], "transition_levels": [{"charges": "0/-1", "above_valence_band_eV": 0.04, "below_conduction_band_eV": 1.21, "kind": "shallow acceptor"}]}, "structure": {"cell": {"a": 13.78, "c": 9.332}, "sites": [["Cu", "9b", 0.0347, 0.5964, 0], ["Cu", "9b", 0.0515, 0.1551, 0.6728], ["Hg", "9b", 0.109, 0.3638, 0.9971], ["As", "3a", 0, 0, 0.3093], ["As", "9b", 0.1698, 0.1164, 0.9906], ["S", "9b", 0.0386, 0.6099, 0.754], ["S", "9b", 0.0588, 0.1665, 0.4266], ["S", "9b", 0.11, 0.3448, 0.7197], ["S", "9b", 0.1933, 0.1295, 0.7486]], "relaxed_in": "r²SCAN", "starting_structure": "a measured one from the Crystallography Open Database"}, "ground_state": {"method": "r²SCAN", "program": "our DFT code", "energy_above_hull_meV_per_atom": 29, "magnetic_order": "none"}, "notes_on_the_results": {"notes": ["Charges from +1 to −1 were calculated, in a supercell of 50 atoms whose images lie 10.1 Å apart. There, at one mean-value k-point, away from Γ, VASP relaxed nine defect structures with PBEsol, and then, with r²SCAN, the best at each charge that the defect held. A relaxation stops, often at its first step in the second functional, once it is predicted to gain under 4 meV more in the first or 8 meV in the second, and that gain is counted. One that runs out of steps may have up to 50 meV left. The size correction (after Kumagai and Oba) uses a static permittivity of 15.3 to 15.5 by axis, from our DFT code's perturbation theory with r²SCAN. That functional gives this crystal a direct gap of only 0.53 eV, so the permittivity is a rough one, from a coarse k-mesh that avoids the points of high symmetry. Of two sites it is on the one that is lowest at a charge of −1, by 0.09 eV in PBEsol. Its other charges were started only there, and on another site its levels may differ.", "VASP then ran HSE06 on two of the defect's structures and on the perfect cell, with the atoms held. Those are the states that were stable in r²SCAN or might become so, and the hybrid hasn't tested any other charge. The valence-band top is the perfect cell's highest level, moved by r²SCAN's step from its k-point to the true top, and the gap of 1.2 eV is HSE06's by our DFT code. These values leave out spin–orbit coupling, which hardly changes the ground state's gap.", "As the Fermi level rises through the gap, the defect's charge goes from 0 to −1. (0/−1) is shallow: no deeper state of its hole was found, and a hydrogen-like model with a calculated band mass of 0.71 free-electron masses binds it by roughly 0.041 eV. No positive state was found to be stable in the gap.", "Counting from the valence-band top, the study from r²SCAN's energies, in the same gap, has (0/−1) shallow, about 0.041 eV from the valence-band top by a hydrogen-like model.", "At a charge of −1, it has 3 S at 2.37 Å, where As had 3 S at 2.29 Å.", "In HSE06 some of the charge is in a band at a charge of 0, so that state is left out.", "These further numbers aren't settled. A state at a charge of 0 isn't counted, since some of the charge is in a band. If it is counted, then by HSE06's own states, at 0 and −1, (0/−1) lies 0.09 eV above the valence-band top. The energy of so spread a hole depends on the cell. At its one k-point, the perfect crystal's highest filled level lies 0.23 eV below the valence-band top, and the hole gains up to 0.13 eV by exchange with itself."], "on_the_method": {"known_error": "Twenty donors' levels were 0.13 eV from measured ones on average, but the eight deeper than 0.1 eV were 0.3 off and the worst 1.2."}}, "run_times": {"this_property": ["Our DFT code, HSE06 single point with band energies (25 atoms, 28 k-points, bands at 2 k-points): 4.8 min on 16 vCPUs (AMD EPYC).", "Our DFT code, r²SCAN single point with band energies (25 atoms, 54 k-points, bands at 4 k-points): 15 s on 16 vCPUs (AMD EPYC).", "Our DFT code, r²SCAN DFPT permittivity and Born charges with their ground state (25 atoms, 3×3×3 k-mesh): 11 min on 16 vCPUs (AMD EPYC).", "Our DFT code, r²SCAN DFPT Γ-point phonons with their ground state (25 atoms, 3×3×3 k-mesh): 2.9 min on 16 vCPUs (AMD EPYC).", "pydefect, finite-size charge corrections, 9 runs: 2 to 3 s each on 4 vCPUs, summing to 19 s.", "Its runs, timed or not, include those on the perfect crystal, and the semilocal search for the defect's structures."]}}